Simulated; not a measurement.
{"material": "amorphous SiO₂/largely crystalline HfO₂ with an oxide layer of 75% Bi and 25% La", "family": "dipole layers between amorphous silica and largely crystalline hafnia", "design": {"dopant": "La", "codopant": "Bi", "share": 75}, "added_cations_1e14_per_cm2": {"Bi": 5.44, "La": 1.81}, "method": "Learned potentials made this structure. NEP89 quenched the two films, and PET-MAD relaxed them, and then, with every mass set to 25 u, melted the middle of the stack at 5000 K, held it at 3200 K for 4.5 ps, cooled it to 1400 K in 9 ps and then to 100 K, and relaxed it. r²SCAN at 500 eV (PAW, Γ point, dipole correction) then relaxed it for up to 12 steps, towards 0.12 eV/Å. Atoms tagged 0 stayed where the potentials put them, and those tagged 2 moved as one body. The undoped stacks' and crystalline oxides' values were calculated beforehand in the DFT code, with the same PAW files. A threshold shift is the vacuum step of a blank, which is the same stack with a layer of HfO₂, less this stack's.", "check_against_measurements": "This method missed its check: for six elements, differences between mean shifts were 0.32 V off, where 0.25 was allowed and predicting no change gives 0.44. That supports a large change's direction, and not its size. The other quantities are unchecked. No measured shift was compared for Bi.", "limits": "There is no silicon channel, gate metal or fixed charge, and the layer was put at the interface by hand. The potentials have no explicit long-range electrostatics. PET-MAD's energies favour large dipoles more than r²SCAN's do, so it probably exaggerates differences between layers. The slab's free faces can set its gap. The melt's height is fixed by an assumed volume for each oxide, which the added thickness mostly repeats.", "note": "This is one small glass. Its step scatters from glass to glass by 0.6 to 1.2 V, depending on the layer, so only the mean of many is a prediction. A state's shares are as the DFT code divides it among the atoms, and another division would give other shares.", "zero_of_the_shifts": "The blank only adds HfO₂ to HfO₂, which should shift nothing, yet its vacuum step lies 0.26 ± 0.05 V from that of the stack with no layer, for an unknown cause. So the zero of these shifts is unsure by about that much, and those from the blank were mostly more negative than the measured ones.", "threshold_shift_of_all_cells_V": {"mean": -0.705, "standard_error": 0.06, "cells": 126, "mean_from_the_stack_with_no_layer": -0.448}, "r2SCAN": {"vacuum_step_hafnia_less_silica_eV": -0.831, "slab_gap_eV": 3.034, "highest_filled_state_shares": {"O": 0.79, "Si": 0.01, "Hf": 0.02, "Bi": 0.17, "La": 0.01}, "lowest_empty_state_shares": {"O": 0.44, "Si": 0.01, "Hf": 0.04, "Bi": 0.5, "La": 0.01}, "threshold_shift_V": -0.991, "largest_force_left_eV_per_angstrom": 0.873, "dopants": {"Bi": {"effective_coordination_number": 4.01, "oxygen_bond_angstrom": 2.211, "share_of_its_oxygens_on_Si": 0.19, "share_of_its_oxygens_on_Hf": 0.67}, "La": {"effective_coordination_number": 5.78, "oxygen_bond_angstrom": 2.477, "share_of_its_oxygens_on_Si": 0.36, "share_of_its_oxygens_on_Hf": 0.36}}, "Si_O_Si_bridges": 46, "oxygens_on_one_Si": 5, "O_O_bonds": 0}, "structure_from_the_learned_potentials": {"cell_angstrom": [10.5, 10.5, 30.0], "elements": "O O Si O O O O O O Si Si Si Si O O Si O Si O O O Si Si O O Si O O Si O O O O Si O Si Si O O Si O O O O O O O O Si O O O Si O O O O Si Si Si Si O Si Si O O O O O Si O O Hf O O Hf O Hf Hf O O O Hf Hf O O Hf O Hf O Hf O O O Hf O Hf O O O O O Hf O O O O O O O O O O O O O O O O Hf O O Hf Hf O O O Hf O O Hf Hf O O O Hf O O Hf Hf O Hf Hf Hf O O Bi O O O La Bi Bi O Bi O O O O La O O Bi Bi", "tags": "11001001010010001110111011101010100111100110100101100101011000010011101021212121212121112222221211111221222211121111211111121122221122221221212211111111111111111111", "positions_angstrom": [[0.466, 3.686, 13.032], [4.388, 8.404, 10.079], [0.344, 5.976, 6.398], [9.718, 9.804, 5.587], [4.617, 2.43, 10.563], [4.152, 6.838, 8.085], [7.251, 0.693, 5.471], [9.691, 4.705, 10.971], [0.529, 8.757, 7.706], [6.76, 10.065, 11.587], [0.458, 9.596, 9.078], [3.5, 6.407, 6.658], [5.867, 5.25, 12.282], [6.832, 5.11, 6.948], [0.654, 3.058, 8.13], [5.507, 4.121, 6.817], [6.837, 10.268, 9.979], [9.38, 8.655, 11.344], [7.827, 5.588, 9.319], [6.113, 8.684, 8.091], [2.273, 2.101, 9.997], [5.6, 3.516, 9.884], [8.464, 5.734, 10.802], [4.323, 5.068, 6.201], [0.221, 8.654, 12.275], [1.708, 9.157, 11.81], [2.8, 4.36, 11.314], [5.189, 3.599, 8.325], [0.808, 2.065, 9.393], [5.562, 2.706, 5.945], [7.459, 5.61, 12.043], [8.28, 10.356, 7.674], [6.78, 1.007, 12.299], [6.818, 10.139, 8.358], [4.544, 0.043, 5.555], [2.649, 1.048, 13.71], [3.162, 2.784, 11.144], [5.45, 9.312, 12.157], [9.606, 9.438, 9.949], [5.759, 1.071, 6.108], [3.595, 9.379, 7.705], [5.067, 6.746, 12.187], [7.082, 2.879, 10.284], [9.48, 6.137, 7.328], [7.459, 2.57, 15.687], [8.721, 3.647, 7.678], [3.735, 7.748, 5.696], [1.641, 9.271, 10.181], [0.486, 8.895, 6.071], [10.346, 2.268, 10.681], [9.149, 7.16, 10.894], [1.92, 6.02, 6.876], [4.563, 8.34, 8.509], [8.613, 2.786, 12.516], [1.916, 9.595, 5.627], [5.418, 4.896, 10.689], [0.292, 7.362, 5.502], [4.479, 8.106, 11.651], [7.143, 2.522, 11.882], [8.717, 0.44, 6.203], [3.476, 9.358, 6.077], [0.119, 4.393, 5.92], [10.071, 3.192, 6.914], [9.957, 3.358, 11.819], [9.642, 1.796, 6.201], [0.574, 0.648, 8.702], [2.926, 8.142, 12.189], [1.999, 10.448, 12.696], [6.068, 3.452, 12.636], [8.234, 5.179, 7.815], [8.101, 9.28, 12.103], [5.866, 0.78, 7.704], [6.603, 5.907, 23.002], [10.07, 3.113, 20.605], [4.854, 7.02, 22.711], [6.565, 6.986, 19.353], [6.601, 4.534, 24.474], [4.856, 4.363, 20.48], [1.355, 3.243, 24.102], [4.914, 5.677, 18.979], [3.104, 4.534, 24.473], [6.62, 0.394, 20.723], [8.354, 8.494, 24.098], [2.95, 1.601, 18.931], [1.356, 9.749, 22.516], [1.28, 8.254, 18.603], [8.35, 4.234, 20.358], [1.311, 0.408, 18.831], [3.102, 5.907, 23.0], [3.103, 9.784, 24.474], [10.104, 0.66, 22.998], [10.104, 4.537, 24.475], [3.104, 2.093, 24.529], [6.604, 7.343, 24.527], [1.341, 9.569, 20.367], [1.355, 4.498, 22.518], [10.136, 6.87, 19.14], [3.036, 6.845, 17.041], [6.466, 3.175, 20.189], [8.501, 3.111, 18.614], [6.638, 8.378, 20.751], [8.352, 4.498, 22.519], [8.354, 3.243, 24.102], [10.061, 5.613, 20.821], [10.104, 2.095, 24.526], [3.103, 7.343, 24.525], [4.854, 1.772, 22.712], [10.104, 7.346, 24.526], [1.452, 1.478, 14.737], [4.983, 8.173, 18.822], [3.324, 2.3, 17.076], [8.352, 9.748, 22.514], [10.122, 0.398, 20.844], [4.003, 0.821, 14.511], [8.521, 0.38, 18.859], [3.035, 0.398, 20.856], [8.353, 7.023, 22.711], [3.096, 5.616, 20.861], [6.642, 5.64, 20.911], [8.36, 8.539, 16.71], [3.058, 8.399, 20.46], [3.307, 3.122, 20.233], [10.112, 1.747, 19.004], [6.603, 0.658, 23.002], [5.849, 4.623, 16.535], [1.279, 2.969, 18.779], [10.103, 9.786, 24.468], [1.355, 8.494, 24.098], [4.853, 9.745, 22.517], [1.355, 1.775, 22.711], [8.373, 9.596, 20.421], [1.356, 4.265, 20.374], [4.855, 4.496, 22.516], [6.604, 2.093, 24.528], [6.604, 9.784, 24.473], [4.854, 8.491, 24.1], [10.095, 8.361, 20.516], [8.353, 1.774, 22.71], [3.103, 0.658, 23.002], [3.181, 6.905, 19.027], [1.353, 7.023, 22.71], [4.814, 9.595, 20.357], [10.103, 5.909, 23.002], [4.855, 3.242, 24.1], [10.043, 6.914, 17.022], [7.456, 10.216, 16.288], [1.263, 8.119, 16.448], [9.981, 9.38, 15.971], [4.654, 0.472, 18.87], [2.999, 4.145, 14.676], [5.145, 2.817, 14.872], [8.951, 0.972, 15.331], [2.017, 5.109, 13.071], [8.214, 8.237, 18.715], [6.691, 1.539, 18.655], [5.565, 5.214, 13.949], [7.279, 6.955, 16.144], [8.287, 5.704, 18.89], [10.081, 1.864, 16.903], [8.128, 4.518, 16.624], [3.025, 2.228, 12.637], [1.344, 5.723, 18.999], [1.606, 3.076, 16.109], [5.193, 6.404, 15.659]]}, "structure_after_r2SCAN": {"cell_angstrom": [10.5, 10.5, 30.0], "elements": "O O Si O O O O O O Si Si Si Si O O Si O Si O O O Si Si O O Si O O Si O O O O Si O Si Si O O Si O O O O O O O O Si O O O Si O O O O Si Si Si Si O Si Si O O O O O Si O O Hf O O Hf O Hf Hf O O O Hf Hf O O Hf O Hf O Hf O O O Hf O Hf O O O O O Hf O O O O O O O O O O O O O O O O Hf O O Hf Hf O O O Hf O O Hf Hf O O O Hf O O Hf Hf O Hf Hf Hf O O Bi O O O La Bi Bi O Bi O O O O La O O Bi Bi", "tags": "11001001010010001110111011101010100111100110100101100101011000010011101021212121212121112222221211111221222211121111211111121122221122221221212211111111111111111111", "positions_angstrom": [[0.438, 3.964, 12.903], [4.403, 8.401, 10.093], [0.344, 5.976, 6.398], [9.718, 9.804, 5.587], [4.645, 2.469, 10.578], [4.152, 6.838, 8.085], [7.251, 0.693, 5.471], [9.622, 4.698, 10.791], [0.529, 8.757, 7.706], [6.806, 10.082, 11.584], [0.458, 9.596, 9.078], [3.5, 6.407, 6.658], [5.932, 5.301, 12.313], [6.832, 5.11, 6.948], [0.654, 3.058, 8.13], [5.507, 4.121, 6.817], [6.859, 10.268, 9.979], [9.419, 8.674, 11.338], [7.779, 5.678, 9.269], [6.113, 8.684, 8.091], [2.353, 1.987, 9.905], [5.608, 3.565, 9.881], [8.471, 5.804, 10.718], [4.323, 5.068, 6.201], [0.264, 8.657, 12.27], [1.707, 9.217, 11.722], [2.699, 4.36, 10.986], [5.189, 3.599, 8.325], [0.856, 2.058, 9.374], [5.562, 2.706, 5.945], [7.483, 5.758, 11.976], [8.28, 10.356, 7.674], [6.768, 1.049, 12.27], [6.818, 10.139, 8.358], [4.544, 0.043, 5.555], [2.39, 1.147, 13.514], [3.146, 2.804, 11.035], [5.565, 9.228, 12.169], [9.619, 9.508, 9.976], [5.759, 1.071, 6.108], [3.595, 9.379, 7.705], [4.838, 6.658, 12.208], [7.089, 2.919, 10.268], [9.48, 6.137, 7.328], [7.069, 2.718, 15.372], [8.721, 3.647, 7.678], [3.735, 7.748, 5.696], [1.652, 9.153, 10.1], [0.486, 8.895, 6.071], [10.455, 2.308, 10.697], [9.236, 7.188, 10.834], [1.92, 6.02, 6.876], [4.563, 8.34, 8.509], [8.623, 2.855, 12.44], [1.916, 9.595, 5.627], [5.458, 4.945, 10.69], [0.292, 7.362, 5.502], [4.477, 8.121, 11.671], [7.125, 2.58, 11.865], [8.717, 0.44, 6.203], [3.476, 9.358, 6.077], [0.119, 4.393, 5.92], [10.071, 3.192, 6.914], [9.963, 3.442, 11.732], [9.642, 1.796, 6.201], [0.574, 0.648, 8.702], [2.941, 8.3, 12.226], [1.871, 10.64, 12.355], [6.07, 3.537, 12.627], [8.234, 5.179, 7.815], [8.162, 9.322, 12.119], [5.866, 0.78, 7.704], [6.025, 6.363, 22.396], [9.543, 3.558, 20.027], [4.276, 7.476, 22.105], [5.968, 7.393, 18.58], [6.024, 4.99, 23.868], [4.308, 4.831, 19.866], [0.778, 3.699, 23.496], [4.296, 6.088, 18.306], [2.527, 4.99, 23.867], [6.069, 0.867, 20.152], [7.777, 8.949, 23.492], [2.4, 1.994, 18.419], [0.779, 10.204, 21.909], [0.719, 8.624, 17.988], [7.802, 4.686, 19.785], [0.754, 0.818, 18.254], [2.525, 6.363, 22.393], [2.526, 10.24, 23.868], [9.526, 1.116, 22.392], [9.526, 4.992, 23.869], [2.526, 2.549, 23.923], [6.026, 7.799, 23.921], [0.751, 9.986, 19.779], [0.778, 4.954, 21.912], [9.558, 7.282, 18.562], [2.387, 7.13, 16.469], [5.92, 3.634, 19.665], [7.951, 3.502, 18.072], [6.065, 8.85, 20.011], [7.774, 4.954, 21.913], [7.777, 3.699, 23.496], [9.498, 6.068, 20.252], [9.526, 2.551, 23.92], [2.525, 7.798, 23.918], [4.276, 2.228, 22.105], [9.526, 7.802, 23.92], [1.101, 1.651, 14.351], [4.312, 8.575, 18.235], [2.817, 2.632, 16.549], [7.775, 10.204, 21.908], [9.544, 0.852, 20.241], [3.632, 0.746, 14.4], [7.948, 0.825, 18.233], [2.454, 0.845, 20.271], [7.776, 7.478, 22.104], [2.534, 6.077, 20.249], [6.042, 6.125, 20.262], [7.767, 8.802, 16.145], [2.453, 8.837, 19.902], [2.758, 3.572, 19.657], [9.563, 2.167, 18.454], [6.026, 1.113, 22.395], [5.299, 4.546, 16.365], [0.748, 3.384, 18.174], [9.526, 10.242, 23.862], [0.777, 8.949, 23.492], [4.276, 10.201, 21.911], [0.778, 2.23, 22.105], [7.793, 10.034, 19.799], [0.809, 4.686, 19.778], [4.277, 4.952, 21.91], [6.027, 2.549, 23.921], [6.027, 10.24, 23.867], [4.277, 8.947, 23.494], [9.522, 8.798, 19.925], [7.776, 2.23, 22.104], [2.526, 1.113, 22.396], [2.567, 7.337, 18.463], [0.776, 7.479, 22.103], [4.243, 9.986, 19.756], [9.525, 6.364, 22.396], [4.277, 3.698, 23.494], [9.39, 7.245, 16.356], [6.921, 10.401, 15.499], [0.676, 8.435, 15.832], [9.462, 9.777, 15.666], [4.101, 0.864, 18.301], [3.042, 4.65, 14.276], [4.799, 2.735, 14.745], [8.564, 1.21, 14.83], [1.999, 5.407, 12.622], [7.711, 8.696, 18.124], [6.123, 2.033, 18.144], [5.945, 5.439, 14.003], [6.326, 7.314, 16.382], [7.784, 6.104, 18.327], [9.698, 2.311, 16.328], [7.559, 4.873, 16.034], [2.983, 2.385, 12.589], [0.734, 6.114, 18.403], [1.064, 3.356, 15.623], [4.421, 6.247, 15.421]]}, "run_times": ["melt and quench of 2 cells with the learned potential PET-MAD, 64 runs (164 atoms): 2,636 to 8,797 s each on 4 vCPUs (AMD EPYC, Intel Xeon).", "r²SCAN relaxation, 127 runs (164 atoms): 116 to 1,249 s each on 16 vCPUs (AMD EPYC, Intel Xeon).", "HSE06 single point, 4 runs (164 atoms): 659 to 1,110 s each on 16 vCPUs (Intel Xeon)."]}